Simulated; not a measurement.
{"formula": "BiTaO4", "space_group": "C2/c", "property": "electric field gradients and quadrupole couplings", "method": {"name": "r²SCAN", "program": "dft", "known_error": "In our tests on 74 crystals, 83 quadrupole couplings of various elements lay typically 10% from the measured ones, and within 25% four times in five, though small ones can be far off."}, "notes": ["The gradients are for atoms at rest. Vzz is the tensor's principal value of largest size. A coupling is the size of eQVzz/h, for the isotope's tabulated quadrupole moment Q (Stone, IAEA, INDC(NDS)-0833, 2021, and for Bi arXiv:2503.19488). A site's number counts its element's sites in the structure's order. The gradients are calculated with harder PAW data than usual, which can change the gradients at elements other than Bi by about a tenth.", "Spin–orbit coupling is left out, which can move the gradients at and beside Bi and Ta. In our tests it moved some heavy elements' by next to nothing, and Bi's in Bi₂Se₃ by over half.", "The remaining notes are on the crystal's structure and ground state.", "With spin–orbit coupling a gap in r²SCAN is usually too narrow, so it needn't be nearer the real one than the gap without."], "caution": "Some of these results are doubtful; see the notes after them.", "values": {"sites": {"Bi": {"Vzz_1e21_V_per_m2": 28.4, "asymmetry": 0.09, "Vzz_axis": "at 71° to its shortest bond (to O)", "isotope": "209Bi", "quadrupole_coupling_size_MHz": 290, "highest_NQR_line_MHz": 48.3}, "Ta": {"Vzz_1e21_V_per_m2": 17.0, "asymmetry": 0.1, "isotope": "181Ta", "quadrupole_coupling_size_MHz": 1304, "highest_NQR_line_MHz": 279}, "O1": {"Vzz_1e21_V_per_m2": 2.33, "asymmetry": 0.2, "isotope": "17O", "quadrupole_coupling_size_MHz": 1.44, "highest_NQR_line_MHz": 0.43}, "O2": {"Vzz_1e21_V_per_m2": 3.13, "asymmetry": 0.84, "isotope": "17O", "quadrupole_coupling_size_MHz": 1.94, "highest_NQR_line_MHz": 0.526}}}, "structure": {"cell": {"a": 5.988, "b": 12.754, "c": 5.337, "beta": 112.09}, "sites": [["Bi", "4e", 0, 0.1723, 0.25], ["Ta", "4e", 0, 0.4326, 0.25], ["O", "8f", 0.1891, 0.455, 0.6452], ["O", "8f", 0.2325, 0.3229, 0.2786]], "relaxed_in": "r²SCAN", "starting_structure": "a calculated one from the Alexandria database"}, "ground_state": {"method": "r²SCAN", "program": "dft", "energy_above_hull_meV_per_atom": 147, "magnetic_order": "none"}, "notes_on_the_results": {"notes": ["By Löwdin's projections, Bi's p orbital along the axis of Vzz holds 0.43 electrons, and the two across it 0.50 each on average. These counts move charge from anions to cations, so they compare only between sites with like neighbours, and to about 0.03 electron. In our tests an imbalance of under 0.2 electron followed the gradient poorly.", "Where the asymmetry is near 1, Vzz's sign and axis say little.", "The remaining notes are on the crystal's structure and ground state.", "The crystal lies 147 meV per atom above another structure of this formula, a measured one (COD 1532721) in space group Pnna.", "Without spin–orbit coupling, a wide gap in r²SCAN of an oxide of Bi is typically within about 10% of the measured edge of absorption."]}, "run_times": {"this_property": ["r²SCAN single point with electric field gradients (12 atoms, 240 k-points, 800 eV cutoff): 42 s on 4 vCPUs (AMD EPYC).", "r²SCAN single point (12 atoms, 240 k-points): 20 s on 4 vCPUs (AMD EPYC).", "Together these used 4.1 vCPU-minutes."]}}